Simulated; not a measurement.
{"formula": "Tl2MgO4", "space_group": "Imma", "property": "Bader charges", "method": {"name": "r²SCAN, with Bader's analysis of the density", "program": "our DFT code", "known_error": "In our tests on over 100 crystals, our DFT code's and VASP's mean charges of an element differed by 0.01 e in the median, and by about 0.3 e at most, in perchlorates, where our DFT code's match a calculation with all the electrons."}, "notes": ["Sites are numbered by element in the order of the structure's list, and are given only where an element's atoms differ by 0.05 e or more.", "A Bader charge is not an oxidation state: in a salt it's usually smaller, and in an alloy it also counts how the atoms share the space.", "Our own script averages the atoms' charges, and gives any maximum of the density on a bond between two like atoms of a non-metal or metalloid to those atoms.", "The values leave out spin–orbit coupling."], "caution": "The crystal's structure or ground state is in some doubt; see the notes after the results.", "values": {"mean_charges_e": {"Tl": 1.55, "Mg": 1.76, "O": -1.21}, "charges_of_unlike_sites_e": {"Tl1": 1.59, "Tl2": 1.5, "O1": -1.25, "O2": -1.18}, "mean_basin_volumes_Å3": {"Tl": 17.3, "Mg": 4.8, "O": 14.1}}, "structure": {"cell": {"a": 6.416, "b": 6.56, "c": 9.126}, "sites": [["Tl", "4a", 0, 0, 0], ["Tl", "4e", 0, 0.25, 0.6328], ["Mg", "4c", 0.25, 0.25, 0.25], ["O", "8h", 0, 0.033, 0.2454], ["O", "8i", 0.2396, 0.25, 0.0199]], "relaxed_in": "r²SCAN", "starting_structure": "a calculated one from the Alexandria database"}, "ground_state": {"method": "r²SCAN", "program": "our DFT code", "energy_above_hull_meV_per_atom": 33, "magnetic_order": "none"}, "notes_on_the_results": {"notes": ["The remaining notes are on the crystal's structure and ground state.", "Learned potentials relaxed some other structures of this formula and put them higher, and DFT didn't calculate them, so one may still be lower.", "In r²SCAN, a gap as narrow as this crystal's is often half the real one, or less."]}, "run_times": {"this_property": ["Our DFT code, r²SCAN single point with Bader charges (14 atoms, 192 k-points): 31 s on 4 vCPUs (Intel Xeon)."]}}